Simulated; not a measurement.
{"material": "amorphous SiO₂/largely crystalline HfO₂ with an oxide layer of 50% Pb and 50% Ti", "family": "dipole layers between amorphous silica and largely crystalline hafnia", "design": {"dopant": "Ti", "codopant": "Pb", "share": 50}, "added_cations_1e14_per_cm2": {"Pb": 3.63, "Ti": 3.63}, "method": "Learned potentials made this structure. NEP89 quenched the two films, and PET-MAD relaxed them, and then, with every mass set to 25 u, melted the middle of the stack at 5000 K, held it at 3200 K for 4.5 ps, cooled it to 1400 K in 9 ps and then to 100 K, and relaxed it. r²SCAN at 500 eV (PAW, Γ point, dipole correction) then relaxed it for up to 12 steps, towards 0.12 eV/Å. Atoms tagged 0 stayed where the potentials put them, and those tagged 2 moved as one body. The undoped stacks' and crystalline oxides' values were calculated beforehand in the DFT code, with the same PAW files. A threshold shift is the vacuum step of a blank, which is the same stack with a layer of HfO₂, less this stack's.", "check_against_measurements": "This method missed its check: for six elements, differences between mean shifts were 0.32 V off, where 0.25 was allowed and predicting no change gives 0.44. That supports a large change's direction, and not its size. The other quantities are unchecked. No measured shift was compared for Pb. Measured with Ti alone, in other stacks: about +0.25 V for 1 nm of its oxide (Maeng et al., Applied Physics Letters 96, 082905, 2010).", "limits": "There is no silicon channel, gate metal or fixed charge, and the layer was put at the interface by hand. The potentials have no explicit long-range electrostatics. PET-MAD's energies favour large dipoles more than r²SCAN's do, so it probably exaggerates differences between layers. The slab's free faces can set its gap. The melt's height is fixed by an assumed volume for each oxide, which the added thickness mostly repeats.", "note": "This is one small glass. Its step scatters from glass to glass by 0.6 to 1.2 V, depending on the layer, so only the mean of many is a prediction. A state's shares are as the DFT code divides it among the atoms, and another division would give other shares.", "zero_of_the_shifts": "The blank only adds HfO₂ to HfO₂, which should shift nothing, yet its vacuum step lies 0.26 ± 0.05 V from that of the stack with no layer, for an unknown cause. So the zero of these shifts is unsure by about that much, and those from the blank were mostly more negative than the measured ones.", "threshold_shift_of_all_cells_V": {"mean": -0.456, "standard_error": 0.061, "cells": 127, "mean_from_the_stack_with_no_layer": -0.196}, "r2SCAN": {"vacuum_step_hafnia_less_silica_eV": -1.067, "slab_gap_eV": 2.47, "highest_filled_state_shares": {"O": 0.92, "Si": 0.01, "Hf": 0.02, "Ti": 0.02, "Pb": 0.03}, "lowest_empty_state_shares": {"O": 0.22, "Si": 0.0, "Hf": 0.04, "Ti": 0.74, "Pb": 0.0}, "threshold_shift_V": 0.051, "largest_force_left_eV_per_angstrom": 0.09, "dopants": {"Pb": {"effective_coordination_number": 4.2, "oxygen_bond_angstrom": 2.44, "share_of_its_oxygens_on_Si": 0.8, "share_of_its_oxygens_on_Hf": 0.27}, "Ti": {"effective_coordination_number": 4.58, "oxygen_bond_angstrom": 1.898, "share_of_its_oxygens_on_Si": 0.19, "share_of_its_oxygens_on_Hf": 0.69}}, "Si_O_Si_bridges": 42, "oxygens_on_one_Si": 12, "O_O_bonds": 0}, "structure_from_the_learned_potentials": {"cell_angstrom": [10.5, 10.5, 29.0], "elements": "O Si O O O Si Si Si Si O O Si O O O O Si O O O O O O Si O Si O O O O O Si O O O O Si O O Si O O Si O Si Si O O O Si Si Si Si O Si Si O Si O O O Si Si O O O O O O O O O O Hf O O O Hf Hf Hf O O O Hf O O O O Hf Hf Hf Hf O Hf Hf O O O O O Hf Hf O O O Hf Hf Hf O O O O O O O Hf O O O O O O O Hf O O Hf Hf Hf O O Hf O O O O Hf O O O O O O Hf Ti O Pb Pb Ti Pb O O O Pb O O O Ti O O O O Ti O", "tags": "10011101111111000001100011010111011110101011100001010001110100000111000122221112212121111111212211222121222122221112111221121212211122112211221211111111111111111111", "positions_angstrom": [[4.398, 9.303, 11.777], [4.524, 10.298, 5.775], [1.972, 4.996, 6.321], [3.244, 10.454, 9.762], [5.493, 5.906, 12.765], [4.137, 2.88, 12.016], [3.104, 3.962, 6.892], [1.243, 6.791, 14.244], [5.813, 9.116, 10.962], [8.917, 10.437, 12.698], [6.911, 1.37, 14.578], [1.0, 8.475, 11.934], [3.528, 1.387, 11.904], [9.49, 4.173, 11.172], [4.598, 0.019, 7.413], [3.506, 0.895, 5.112], [0.924, 6.164, 6.786], [7.426, 4.479, 6.168], [9.435, 8.549, 8.485], [5.439, 2.853, 12.954], [6.708, 10.384, 11.302], [1.912, 10.171, 6.717], [0.801, 6.593, 8.356], [9.848, 1.529, 6.12], [0.386, 5.509, 13.684], [6.63, 5.182, 16.19], [3.828, 8.836, 5.551], [8.289, 1.998, 11.341], [4.62, 3.964, 6.224], [3.023, 3.808, 12.75], [4.839, 5.909, 10.091], [10.34, 7.487, 9.295], [3.237, 8.404, 8.07], [7.912, 3.613, 13.337], [5.578, 6.406, 15.93], [7.2, 5.2, 10.748], [3.233, 10.409, 11.397], [7.57, 10.186, 7.368], [10.295, 2.702, 13.26], [2.565, 8.672, 6.595], [10.078, 8.298, 12.612], [9.697, 3.078, 6.526], [9.048, 3.024, 12.306], [6.524, 7.703, 11.244], [5.964, 6.162, 11.272], [2.15, 1.126, 5.995], [9.974, 0.565, 7.433], [9.91, 5.659, 6.402], [6.497, 2.114, 6.756], [4.698, 4.49, 9.306], [7.138, 0.727, 6.185], [8.255, 0.376, 11.328], [8.919, 4.444, 6.874], [8.658, 4.427, 8.493], [4.135, 9.626, 8.698], [8.63, 5.019, 10.022], [5.467, 9.074, 9.384], [6.623, 2.851, 14.061], [6.092, 4.233, 8.37], [1.819, 9.882, 11.987], [2.488, 2.455, 6.891], [8.942, 10.105, 8.251], [6.124, 3.7, 6.827], [1.508, 7.546, 6.112], [8.492, 1.073, 5.34], [9.341, 6.468, 10.052], [8.821, 0.062, 9.81], [0.876, 8.114, 10.357], [3.309, 4.565, 8.357], [6.03, 0.002, 5.239], [0.724, 1.404, 5.262], [4.48, 3.37, 10.473], [3.604, 2.787, 22.07], [5.354, 3.904, 22.351], [0.107, 5.314, 21.869], [5.347, 5.274, 23.82], [1.57, 2.945, 16.233], [9.06, 2.874, 18.38], [7.006, 5.681, 19.61], [7.107, 1.321, 23.461], [7.104, 0.064, 21.879], [7.458, 10.055, 18.306], [1.853, 0.024, 23.833], [1.806, 2.901, 18.425], [7.101, 8.038, 22.062], [3.452, 9.538, 18.248], [3.544, 4.289, 18.116], [8.0, 5.974, 15.802], [8.731, 8.524, 18.44], [3.575, 0.388, 19.779], [0.032, 5.479, 19.816], [9.404, 9.28, 14.348], [3.592, 5.314, 21.87], [5.207, 2.86, 18.387], [8.857, 3.902, 22.354], [8.85, 5.277, 23.821], [1.937, 9.375, 20.264], [5.359, 4.259, 20.125], [8.859, 0.025, 23.831], [5.354, 0.025, 23.834], [5.351, 9.155, 22.361], [3.589, 5.574, 19.665], [3.601, 0.063, 21.877], [5.284, 9.377, 20.074], [0.106, 2.787, 22.072], [3.597, 6.566, 23.455], [1.854, 3.905, 22.358], [0.147, 0.274, 19.751], [0.106, 0.065, 21.873], [0.1, 8.039, 22.065], [5.358, 2.467, 23.881], [1.846, 7.718, 23.884], [8.728, 4.252, 20.103], [8.706, 8.633, 16.421], [9.052, 1.508, 20.031], [3.605, 1.318, 23.461], [6.929, 7.412, 18.19], [8.955, 9.447, 20.275], [5.329, 6.763, 19.926], [1.857, 2.467, 23.888], [5.352, 7.715, 23.883], [5.711, 9.043, 16.603], [1.772, 1.44, 20.064], [7.099, 6.568, 23.45], [0.127, 4.272, 18.274], [7.097, 5.313, 21.865], [10.423, 2.262, 15.283], [8.852, 9.155, 22.357], [0.106, 1.316, 23.461], [6.591, 4.7, 17.778], [8.964, 6.711, 19.46], [7.193, 0.652, 19.852], [7.108, 2.788, 22.067], [8.847, 7.717, 23.882], [7.441, 8.348, 14.294], [1.888, 4.196, 20.188], [1.85, 9.155, 22.358], [3.6, 8.038, 22.071], [0.313, 9.093, 18.339], [3.44, 1.777, 18.324], [1.851, 5.275, 23.832], [8.855, 2.468, 23.888], [1.63, 6.738, 19.599], [0.1, 6.569, 23.455], [2.03, 8.378, 18.712], [0.164, 1.598, 18.114], [4.416, 7.586, 14.131], [3.346, 4.086, 15.278], [7.05, 7.869, 16.011], [8.478, 6.127, 13.509], [8.977, 2.923, 16.377], [10.224, 0.352, 15.179], [4.354, 0.05, 14.661], [1.454, 4.981, 11.729], [7.162, 2.306, 18.616], [3.617, 7.176, 18.284], [0.348, 7.891, 14.981], [5.618, 0.395, 15.674], [5.256, 1.876, 16.669], [1.946, 7.377, 12.768], [6.256, 3.939, 15.23], [2.574, 6.305, 15.027], [5.15, 8.267, 18.55], [5.286, 1.474, 19.973]]}, "structure_after_r2SCAN": {"cell_angstrom": [10.5, 10.5, 29.0], "elements": "O Si O O O Si Si Si Si O O Si O O O O Si O O O O O O Si O Si O O O O O Si O O O O Si O O Si O O Si O Si Si O O O Si Si Si Si O Si Si O Si O O O Si Si O O O O O O O O O O Hf O O O Hf Hf Hf O O O Hf O O O O Hf Hf Hf Hf O Hf Hf O O O O O Hf Hf O O O Hf Hf Hf O O O O O O O Hf O O O O O O O Hf O O Hf Hf Hf O O Hf O O O O Hf O O O O O O Hf Ti O Pb Pb Ti Pb O O O Pb O O O Ti O O O O Ti O", "tags": "10011101111111000001100011010111011110101011100001010001110100000111000122221112212121111111212211222121222122221112111221121212211122112211221211111111111111111111", "positions_angstrom": [[4.466, 9.34, 11.738], [4.524, 10.298, 5.775], [1.972, 4.996, 6.321], [3.257, 10.473, 9.75], [5.387, 5.99, 12.673], [4.237, 2.919, 11.977], [3.104, 3.962, 6.892], [1.407, 6.879, 14.133], [5.885, 9.157, 10.933], [9.127, 10.583, 12.595], [7.106, 1.512, 14.406], [1.099, 8.518, 11.839], [3.66, 1.42, 11.863], [9.575, 4.224, 11.026], [4.598, 0.019, 7.413], [3.506, 0.895, 5.112], [0.924, 6.164, 6.786], [7.426, 4.479, 6.168], [9.435, 8.549, 8.485], [5.569, 2.984, 12.871], [6.802, 10.395, 11.323], [1.912, 10.171, 6.717], [0.801, 6.593, 8.356], [9.848, 1.529, 6.12], [0.5, 5.608, 13.63], [6.907, 5.429, 15.927], [3.828, 8.836, 5.551], [8.334, 2.063, 11.238], [4.62, 3.964, 6.224], [3.094, 3.807, 12.707], [4.865, 5.966, 10.008], [10.365, 7.516, 9.282], [3.237, 8.404, 8.07], [8.09, 3.727, 13.173], [5.823, 6.621, 15.674], [7.213, 5.238, 10.732], [3.306, 10.455, 11.383], [7.57, 10.186, 7.368], [10.502, 2.807, 13.009], [2.565, 8.672, 6.595], [10.166, 8.344, 12.51], [9.697, 3.078, 6.526], [9.173, 3.078, 12.15], [6.573, 7.73, 11.189], [5.962, 6.209, 11.215], [2.15, 1.126, 5.995], [9.974, 0.565, 7.433], [9.91, 5.659, 6.402], [6.497, 2.114, 6.756], [4.71, 4.525, 9.275], [7.138, 0.727, 6.185], [8.329, 0.444, 11.284], [8.919, 4.444, 6.874], [8.658, 4.427, 8.493], [4.135, 9.626, 8.698], [8.635, 5.078, 9.982], [5.499, 9.126, 9.366], [6.814, 3.003, 13.915], [6.092, 4.233, 8.37], [1.888, 9.935, 11.97], [2.488, 2.455, 6.891], [8.942, 10.105, 8.251], [6.124, 3.7, 6.827], [1.508, 7.546, 6.112], [8.492, 1.073, 5.34], [9.343, 6.529, 10.048], [8.856, 0.082, 9.782], [0.942, 8.185, 10.269], [3.309, 4.565, 8.357], [6.03, 0.002, 5.239], [0.724, 1.404, 5.262], [4.526, 3.411, 10.438], [3.797, 3.182, 21.704], [5.547, 4.299, 21.986], [0.301, 5.709, 21.504], [5.541, 5.67, 23.454], [1.827, 3.228, 15.948], [9.244, 3.24, 18.016], [7.222, 6.05, 19.3], [7.3, 1.716, 23.095], [7.298, 0.459, 21.513], [7.582, 10.352, 17.948], [2.046, 0.42, 23.467], [2.003, 3.264, 18.099], [7.295, 8.433, 21.696], [3.647, 9.907, 17.884], [3.765, 4.651, 17.776], [8.256, 6.246, 15.55], [8.912, 8.868, 18.132], [3.77, 0.747, 19.426], [0.237, 5.844, 19.449], [9.664, 9.472, 14.244], [3.786, 5.71, 21.504], [5.423, 3.198, 18.08], [9.051, 4.298, 21.988], [9.044, 5.672, 23.456], [2.13, 9.75, 19.889], [5.557, 4.627, 19.782], [9.053, 0.42, 23.465], [5.548, 0.421, 23.468], [5.545, 9.551, 21.996], [3.78, 5.95, 19.298], [3.794, 0.458, 21.512], [5.467, 9.747, 19.73], [0.3, 3.183, 21.706], [3.791, 6.961, 23.089], [2.048, 4.3, 21.992], [0.342, 0.652, 19.379], [0.299, 0.46, 21.508], [0.294, 8.434, 21.699], [5.551, 2.863, 23.515], [2.04, 8.113, 23.519], [8.93, 4.623, 19.748], [8.885, 8.914, 16.125], [9.252, 1.889, 19.657], [3.799, 1.713, 23.095], [7.141, 7.723, 17.889], [9.125, 9.855, 19.915], [5.51, 7.127, 19.577], [2.05, 2.862, 23.522], [5.546, 8.11, 23.517], [5.861, 9.264, 16.288], [1.952, 1.817, 19.716], [7.293, 6.963, 23.084], [0.321, 4.634, 17.91], [7.29, 5.709, 21.5], [10.702, 2.46, 15.054], [9.046, 9.551, 21.992], [0.3, 1.712, 23.096], [6.885, 4.995, 17.514], [9.175, 7.091, 19.161], [7.402, 0.992, 19.482], [7.302, 3.184, 21.701], [9.041, 8.113, 23.516], [7.653, 8.529, 14.023], [2.079, 4.592, 19.83], [2.043, 9.551, 21.992], [3.793, 8.434, 21.705], [0.488, 9.463, 17.988], [3.642, 2.152, 18.017], [2.044, 5.671, 23.466], [9.049, 2.863, 23.522], [1.813, 7.116, 19.204], [0.294, 6.965, 23.089], [2.212, 8.752, 18.327], [0.359, 1.954, 17.74], [4.487, 7.742, 14.004], [3.666, 4.246, 15.065], [7.227, 8.097, 15.706], [8.709, 6.339, 13.238], [9.211, 3.21, 16.014], [10.561, 0.54, 14.991], [4.459, 0.325, 14.43], [1.519, 4.937, 11.664], [7.363, 2.593, 18.211], [3.81, 7.543, 17.921], [0.607, 8.065, 14.849], [5.724, 0.632, 15.453], [5.396, 2.182, 16.354], [2.054, 7.407, 12.617], [6.52, 4.155, 15.036], [2.749, 6.408, 14.888], [5.348, 8.61, 18.222], [5.498, 1.826, 19.64]]}, "run_times": ["melt and quench of 2 cells with the learned potential PET-MAD, 64 runs (164 atoms): 3,334 to 6,077 s each on 4 vCPUs (AMD EPYC).", "r²SCAN relaxation, 127 runs (164 atoms): 115 to 1,108 s each on 16 vCPUs (AMD EPYC, Intel Xeon).", "HSE06 single point, 4 runs (164 atoms): 477 to 693 s each on 16 vCPUs (AMD EPYC)."]}